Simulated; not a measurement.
{"formula": "In2TiCl5", "space_group": "Cm", "property": "refractive index and optical absorption", "method": {"name": "r²SCAN+U+rVV10 by independent particles, moved to HSE06's gap, without excitons, local fields, phonons or spin–orbit coupling", "program": "dft", "known_error": "We have no test on magnets, and in our tests on 54 other crystals with direct gaps over 1.2 eV, it missed the refractive index measured below the gap by 3% on average."}, "notes": ["In a magnet one shift for all transitions is crude, and those within an ion's own shell, which colour many such crystals, are missing.", "Spin–orbit coupling, which is left out, may change the gap and this spectrum.", "HSE06 can hold up moments and open a false gap in a compound that is really a metal, as many with one d electron or a mixed valence are.", "The onsets share the error of HSE06's gap. In our tests on 44 magnetic insulators of 3d metals, HSE06 missed the measured gap, mostly an edge of absorption, by 0.7 eV on average, and was usually too wide.", "Coordinates of k are in the reciprocal axes of the conventional cell.", "The remaining notes are on the crystal's structure and ground state.", "In our tests on five chlorides and bromides, the gap in r²SCAN with a U was up to 1.5 eV too narrow.", "r²SCAN+U+rVV10 can choose the wrong magnetic order, or give one to a crystal that really has none.", "A U can give moments to a compound with one d electron that really has none, as it does the metal SrVO₃, and VO₂, whose ions really pair."], "caution": "The crystal's structure or ground state is in some doubt; see the notes after the results.", "values": {"refractive_index_at_long_wavelengths": 1.95, "electronic_permittivity": 3.82, "refractive_index_at_589_nm": 2.04, "refractive_index_at_589_nm_by_polarisation": {"at 13° from a": 2.0, "along b": 2.05, "at 24° from c": 2.07}, "birefringence_at_long_wavelengths": 0.054, "birefringence_at_589_nm": 0.065, "abbe_number": null, "onset_of_direct_absorption_at_1_per_μm_eV": 2.68, "onset_above_band_gap_eV": 0.2, "onset_of_direct_absorption_at_10_per_μm_eV": 3.56, "direct_absorption_at_589_nm_per_μm": 0, "efficiency_of_an_ideal_solar_cell_0.5_μm_thick_by_direct_absorption_percent": 5.1}, "structure": {"cell": {"a": 8.82, "b": 10.769, "c": 6.501, "beta": 127.11}, "sites": [["In", "4b", 0, 0.2254, 0], ["Ti", "2a", 0.456, 0, 0.4199], ["Cl", "2a", 0.1673, 0, 0.357], ["Cl", "2a", 0.3817, 0, 0.0117], ["Cl", "2a", 0.7109, 0, 0.8548], ["Cl", "4b", 0.4606, 0.2283, 0.4117]], "relaxed_in": "r²SCAN+U+rVV10 (U = 1.4 eV on Ti)", "starting_structure": "a calculated one from the Alexandria database"}, "ground_state": {"method": "r²SCAN+U+rVV10", "program": "dft", "energy_above_hull_meV_per_atom": 70, "magnetic_order": "ferromagnetic", "kind_of_order_is_decided_in_this_method": false}, "notes_on_the_results": {"notes": ["Every transition is moved up by 0.88 eV, which makes the least direct gap 2.68 eV, as in HSE06. The band gap in HSE06 is 2.48 eV, and without phonons nothing is absorbed between the two.", "The transition across r²SCAN+U+rVV10's least direct gap, at a point near k = (0.34, 0, 0.16), is weak: its Kane energy 2|p|²/m is 0.07 eV, as a mean over polarisations. The first transition at that point whose mean Kane energy is 1 eV or more lies 2.80 eV higher.", "The polarisations' onsets lie close together: their spread, from where one reaches 1 per μm to where all do, is 0.03 eV.", "Up to 10 eV, the mean ε₂, smoothed by 0.1 eV, has peaks of 1.6 at 4.2 eV and 6.0 at 6.7 eV.", "The mean index rises by 0.0913 from 656 to 486 nm, for an Abbe number of 11.4, which doesn't count, since the crystal absorbs at or near those wavelengths.", "Sunlight (AM1.5G) offers 6.5 mA/cm² above the band gap of 2.48 eV, of which a film 500 nm thick on a mirror, with no reflection at its front, absorbs 2.6 by direct transitions. With only the radiative loss of a perfect absorber with that gap, a film's efficiency would be 5.1%.", "The remaining notes are on the crystal's structure and ground state.", "The crystal's relaxation moved far from the starting structure.", "The magnetic order is undecided, since the lowest states are too close to rank with confidence.", "The gap depends on the order: in r²SCAN+U+rVV10 and on the same k-points, another state, with opposed spins and no net moment, has a gap that is 0.17 eV wider."]}, "run_times": {"this_property": ["HSE06 single point with band energies (8 atoms, 36 k-points, bands at 5 k-points, spin-polarised): 55 s on 16 vCPUs (Intel Xeon).", "r²SCAN+U+rVV10 single point with independent-particle optics (8 atoms, 192 k-points, 48-point k-mesh for the optics, 86 bands, k·p interpolation between the k-points, spin-polarised): 62 s on 16 vCPUs (Intel Xeon).", "r²SCAN+U+rVV10 single point with independent-particle optics (8 atoms, 192 k-points, 1 k-point for the optics, 21 empty bands, spin-polarised): 59 s on 16 vCPUs (Intel Xeon).", "Together these used 47 vCPU-minutes."]}}